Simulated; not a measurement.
{"formula": "BaSr3Mg", "space_group": "C2/m", "property": "relaxed structure and formation energy", "method": {"name": "r²SCAN", "program": "dft", "known_error": "On alloys and other crystals with few anions or none in our tests, it missed measured formation enthalpies by 0.05 eV per atom and volumes by 1.5% on average. Its competing phases and elements may have used any of our builds. Put on one zero, their energies agreed within 0.13 meV per atom in nine of ten, but about one magnetic run in fifty ended in another state."}, "notes": ["A learned potential took the relaxation's first steps, and DFT finished it. No distortion of lower symmetry was looked for, except any that an order of spins or orbitals brings, so the crystal may be unstable against one.", "The hull is built from a list of measured and predicted phases of these elements, in the same method. Most of those were relaxed by a learned potential and then loosely by DFT, which in a few left the potential's cell as it was.", "The states at the Fermi level are averaged over about 0.1 eV.", "A label such as Sr1 counts that element's sites, in the structure's order.", "The formation energy is relative to bcc Ba, fcc Sr (ferromagnetic in r²SCAN, unlike the real metal; the moments lower that metal by about 8 meV per Sr atom) and hcp Mg.", "Our list of phases has no other structure of this formula, so none was compared."], "caution": "Some of these results are doubtful; see the notes after them.", "structure": {"cell": {"a": 22.7, "b": 4.282, "c": 10.816, "beta": 104.93}, "sites": [["Ba", "4i", 0.0987, 0, 0.0434], ["Sr", "4i", 0.2998, 0, 0.1958], ["Sr", "4i", 0.318, 0, 0.6114], ["Sr", "4i", 0.5032, 0, 0.6901], ["Mg", "4i", 0.0998, 0, 0.5557]], "relaxed_in": "r²SCAN", "before_relaxation": {"source": "a calculated one from the Alexandria database", "space_group": "C2/m", "cell": {"a": 23.109, "b": 4.299, "c": 10.26, "beta": 103.69}, "sites": [["Ba", "4i", 0.0981, 0, 0.0371], ["Sr", "4i", 0.2966, 0, 0.1925], ["Sr", "4i", 0.3183, 0, 0.6102], ["Sr", "4i", 0.4987, 0, 0.6912], ["Mg", "4i", 0.0995, 0, 0.5663]]}}, "values": {"formation_energy_eV_per_atom": -0.001, "energy_above_hull_meV_per_atom": 40, "cohesive_energy_eV_per_atom": 1.83, "band_gap_eV": 0.0, "states_at_fermi_level_per_eV_per_atom": 0.95, "unenhanced_sommerfeld_coefficient_mJ_per_K2_per_mol_of_atoms": 2.23, "density_g_per_cm3": 2.78, "volume_Å3_per_atom": 50.79, "magnetic_order": "ferromagnetic", "kind_of_order_is_decided_in_this_method": false, "net_moment_μB_per_formula_unit": 0.13, "dimensions_of_bonding": 3, "is_polar": false, "nearest_neighbours_Å": {"Sr–Mg": 3.61, "Ba–Ba": 4.28}, "neighbours": {"Ba": "3 Ba (2 at 4.28 and 1 at 4.33 Å) and 9 Sr at 4.30 to 4.65 Å", "Sr1": "2 Mg at 3.72 Å (70° apart), 8 Sr at 4.28 to 4.76 Å and 3 Ba at 4.44 Å", "Sr2": "2 Mg at 3.61 Å (73° apart), 8 Sr at 4.01 to 4.41 Å and 2 Ba at 4.30 Å", "Sr3": "4 Mg (2 at 3.63 and 2 at 3.73 Å), 5 Sr at 4.07 to 4.32 Å and 4 Ba (2 at 4.43 and 2 at 4.65 Å)", "Mg": "8 Sr at 3.61 to 3.73 Å"}, "lowest_mixture_of_other_formulas": [{"formula": "BaSr17", "space_group": "C2/m", "share_of_atoms": 0.501, "formation_energy_eV_per_atom": -0.006, "structure_is_by_analogy": true}, {"formula": "SrMg2", "space_group": "P6_3/mmc", "share_of_atoms": 0.3, "formation_energy_eV_per_atom": -0.111, "structure_is_from": "the Materials Project"}, {"formula": "Ba13Sr2", "space_group": "P-1", "share_of_atoms": 0.199, "formation_energy_eV_per_atom": -0.022, "structure_is_from": "Alexandria"}], "energy_above_that_mixture_meV_per_atom": 40}, "notes_on_the_results": {"notes": ["The relaxed crystal is itself among the listed phases, one from Alexandria.", "The magnetic order is undecided, since no order with opposed spins was tried. DFT often gives a metal weak moments that the real one lacks, so this one's may not be real."]}, "run_times": {"relaxation_and_ground_state": ["The learned potential PET-MAD, first guess at the structure, which DFT may not use (10 atoms): 11 s on 4 vCPUs (Intel Xeon).", "r²SCAN single point (10 atoms, 24 k-points, spin-polarised): 9.2 min on 4 vCPUs (AMD EPYC).", "r²SCAN relaxation, 4 runs (10 atoms): from 21 s (96 k-points, 7 steps) to 3.1 min (96 k-points, spin-polarised, 7 steps) on 16 vCPUs (AMD EPYC), summing to 5.2 min.", "r²SCAN single point (10 atoms, 80 k-points, light settings): 17 s on 4 vCPUs (AMD EPYC).", "r²SCAN single point, 2 runs (10 atoms, 80 k-points, spin-polarised, light settings): 28 to 38 s each on 16 vCPUs (AMD EPYC).", "r²SCAN single point with band energies (10 atoms, 192 k-points, bands at 156 k-points, spin-polarised): 88 s on 16 vCPUs (AMD EPYC).", "Together these used 2.7 vCPU-hours."]}}